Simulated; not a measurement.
{"formula": "CsMnSbCl6", "space_group": "P312", "property": "relaxed structure and formation energy", "method": {"name": "r²SCAN+U+rVV10 (U = 1.7 eV on Mn)", "program": "dft", "known_error": "On oxides and halides with a U in our tests, it missed measured formation enthalpies by 0.03 eV per atom and volumes by 2% on average. Its competing phases and elements may have used any of our builds. Put on one zero, their energies agreed within 0.13 meV per atom in nine of ten, but about one magnetic run in fifty ended in another state."}, "notes": ["A learned potential took the relaxation's first steps, and DFT finished it. No distortion of lower symmetry was looked for, except any that an order of spins or orbitals brings, so the crystal may be unstable against one.", "The values with spin–orbit coupling rest on a further run, with no atom moved and the spins started along c. All the others leave it out.", "The hull is built from a list of measured and predicted phases of these elements, in the same method. Most of those were relaxed by a learned potential and then loosely by DFT, which in a few left the potential's cell as it was.", "The energies of the metals with a U, and of O₂, F₂ and Cl₂, each have a shift that is fitted to measured formation enthalpies.", "The formation energy is relative to bcc Cs, Mn's fitted energy, rhombohedral Sb and Cl₂'s fitted energy.", "Our list of phases has no other structure of this formula, so none was compared.", "In our tests on five chlorides and bromides, the gap in r²SCAN with a U was up to 1.5 eV too narrow.", "With spin–orbit coupling a gap in r²SCAN+U+rVV10 is usually too narrow, so it needn't be nearer the real one than the gap without.", "r²SCAN+U+rVV10 can choose the wrong magnetic order, or give one to a crystal that really has none."], "caution": "Some of these results are doubtful; see the notes after them.", "structure": {"cell": {"a": 6.751, "c": 7.649}, "sites": [["Cs", "1a", 0, 0, 0], ["Mn", "1d", "1/3", "2/3", 0.5], ["Sb", "1f", "2/3", "1/3", 0.5], ["Cl", "6l", 0.0131, 0.3785, 0.6952]], "relaxed_in": "r²SCAN+U+rVV10 (U = 1.7 eV on Mn)", "before_relaxation": {"source": "a calculated one from the Alexandria database", "space_group": "P312", "cell": {"a": 6.878, "c": 7.761}, "sites": [["Cs", "1a", 0, 0, 0], ["Mn", "1d", "1/3", "2/3", 0.5], ["Sb", "1f", "2/3", "1/3", 0.5], ["Cl", "6l", 0.0142, 0.3858, 0.692]]}}, "values": {"formation_energy_eV_per_atom": -1.494, "energy_above_hull_meV_per_atom": 59, "band_gap_eV": 3.74, "gap_is_direct": false, "least_direct_gap_eV": 3.76, "density_g_per_cm3": 2.87, "volume_Å3_per_atom": 33.55, "magnetic_order": "ferromagnetic", "kind_of_order_is_decided_in_this_method": false, "net_moment_μB_per_formula_unit": 5.0, "formation_energy_with_spin_orbit_eV_per_atom": -1.489, "band_gap_with_spin_orbit_eV": 3.45, "dimensions_of_bonding": 3, "is_polar": false, "nearest_neighbours_Å": {"Mn–Cl": 2.55, "Sb–Cl": 2.66, "Cs–Cl": 3.43}, "neighbours": {"Cs": "6 Cl at 3.43 Å [CsCl₆ octahedron, angles 79 to 103°]", "Mn": "6 Cl at 2.55 Å [MnCl₆ octahedron, angles 85 to 97°]", "Sb": "6 Cl at 2.66 Å [SbCl₆ octahedron, angles 81 to 97°]", "Cl": "1 Mn at 2.55 Å, 1 Sb at 2.66 Å (Mn–Cl–Sb 97°) and 1 Cs at 3.43 Å"}, "shortest_distances_of_other_pairs_Å": {"Mn–Sb": 3.9}, "lowest_mixture_of_other_formulas": [{"formula": "CsSb4Cl13", "space_group": "I-4", "share_of_atoms": 0.5, "formation_energy_eV_per_atom": -1.181, "structure_is_by_analogy": true}, {"formula": "CsMnCl3", "space_group": "R-3m", "share_of_atoms": 0.37, "formation_energy_eV_per_atom": -1.982, "structure_is_from": "the Materials Project"}, {"formula": "CsMn4Cl9", "space_group": "I4_1/a", "share_of_atoms": 0.13, "formation_energy_eV_per_atom": -1.759, "structure_is_from": "the Materials Project"}], "energy_above_that_mixture_meV_per_atom": 59}, "notes_on_the_results": {"notes": ["Another state ties with parallel spins, which are shown by convention.", "The lowest orders that were compared lie within 1 meV per magnetic atom of each other, so in this method the crystal would order only below about 10 K, if at all, unless other pairs of spins couple more strongly.", "Through its 6 Cl, Mn shares edges with 3 Sb. Through its 6 Cl, Sb shares edges with 3 Mn. That count leaves out Cs.", "The magnetic order is undecided, since the lowest states are too close to rank with confidence.", "The gap depends on the order: in r²SCAN+U+rVV10 and on the same k-points, another state, with opposed spins and no net moment, has a gap that is 0.06 eV wider.", "Occupations of the d shells' natural orbitals, out of 1 for each spin, with U = 1.7 eV on Mn: Mn, majority 1.00 × 3, 0.99 × 2 and minority 0.09 × 2, 0.03 × 2, 0.02.", "The band gap is indirect, from a point near k = (0.25, 0, 0.5) to A. At their nearest, the two edges' k-points lie 0.27 Å⁻¹ apart. Both edges of the gap belong to the majority spin. The least direct gap within one spin lies at A. Here k is in the reciprocal axes of the conventional cell."]}, "run_times": {"relaxation_and_ground_state": ["The learned potential PET-OMat, first guess at the structure, which DFT may not use (9 atoms): 5 s on 4 vCPUs (AMD EPYC).", "r²SCAN+U+rVV10 single point, 4 runs (9 atoms, spin-polarised): from 15 s (48 k-points) to 40 s (150 k-points) on 4 vCPUs (Intel Xeon), summing to 92 s.", "r²SCAN+U+rVV10 single point, 5 runs (spin-polarised): from 9 s (18 atoms, 32 k-points, light settings) to 22 s (18 atoms, 96 k-points) on 16 vCPUs (Intel Xeon), summing to 65 s.", "r²SCAN+U+rVV10 relaxation (9 atoms, 48 k-points, spin-polarised, 5 steps): 12 s on 16 vCPUs (Intel Xeon).", "r²SCAN+U+rVV10 single point with band energies, 3 runs (9 atoms, 192 k-points, spin-polarised): from 10 s (bands at 7 k-points) to 20 s (bands at 35 k-points) on 16 vCPUs (Intel Xeon), summing to 42 s.", "r²SCAN+U+rVV10 single point with band energies (9 atoms, 3×3×3 k-mesh, bands at 12 k-points, spin-polarised): 20 s on 4 vCPUs (Intel Xeon).", "r²SCAN+U+rVV10+SOC single point with band energies, 2 runs (9 atoms, 3×3×3 k-mesh): 10 s (bands at 12 k-points) and 41 s (with a search for the band edges over many further k-points) on 16 vCPUs (Intel Xeon).", "Together these used 53 vCPU-minutes."]}}